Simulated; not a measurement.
{"formula": "K7Fe5S10", "space_group": "C2/c", "property": "altermagnetism and spin splitting", "method": {"name": "r²SCAN+rVV10", "program": "dft", "known_error": "Its classing of a given order agreed with a second analysis for all 137 antiferromagnets in our tests, and r²SCAN overstated the largest splitting by 40% in the one metal that we set against photoemission (Yang et al., arXiv:2405.12575)."}, "notes": ["In the calculated order, spins are opposed in all of the Fe2–Fe3 pairs at 2.76 Å and in none of the Fe3–Fe3 pairs at 2.78 Å. An element's sites are numbered as they come in the structure. The real crystal's pattern can be another.", "The remaining notes are on the crystal's structure and ground state.", "r²SCAN's large moments can open a gap in a chalcogenide or pnictide of Fe, Co or Ni that is really a metal, as FeSe is, though a real gap may also be over twice as wide.", "r²SCAN+rVV10 can choose the wrong magnetic order, or give one to a crystal that really has none."], "caution": "Some of these results are doubtful; see the notes after them.", "structure": {"cell": {"a": 27.562, "b": 11.42, "c": 7.148, "beta": 102.36}, "sites": [["K", "4e", 0, 0.1076, 0.25], ["K", "8f", 0.0765, 0.3969, 0.4346], ["K", "8f", 0.1462, 0.0241, 0.5045], ["K", "8f", 0.2204, 0.3884, 0.543], ["Fe", "4e", 0, 0.7622, 0.25], ["Fe", "8f", 0.0994, 0.2722, 0.9388], ["Fe", "8f", 0.2019, 0.2795, 0.0134], ["S", "8f", 0.031, 0.3483, 0.0116], ["S", "8f", 0.0671, 0.131, 0.7111], ["S", "8f", 0.1482, 0.4044, 0.8296], ["S", "8f", 0.1534, 0.2139, 0.2122], ["S", "8f", 0.227, 0.1346, 0.8257]], "relaxed_in": "r²SCAN+rVV10", "starting_structure": "a calculated one from the Materials Project"}, "values": {"is_altermagnet": true, "largest_spin_moment_within_a_sphere_μB": 3.37, "wave_type": "d", "mean_splitting_in_the_top_1_eV_of_filled_states_eV": 0.012, "mean_splitting_in_the_bottom_1_eV_of_empty_states_eV": 0.004, "largest_splitting_in_those_filled_states_eV": 0.075, "is_clearly_below_other_sorts_of_order": false, "best_other_order_less_best_altermagnet_meV_per_magnetic_atom": -2.3}, "ground_state": {"method": "r²SCAN+rVV10", "program": "dft", "energy_above_hull_meV_per_atom": 4, "magnetic_order": "antiferromagnetic"}, "notes_on_the_results": {"notes": ["These values belong to the calculated collinear order, which may well not be the real one, and another order would have others. With no atom moved, an order that alternates from cell to cell lies 2.3 meV per Fe lower than the order that the search found.", "It is an altermagnet, of d-wave type. No translation or inversion takes one spin's atoms to the other's, but a glide reflection does. So the two spins' bands are split, with a sign that changes across two surfaces through Γ. Of the orders that were searched, the best that isn't an altermagnet lies within 1 meV per Fe of it, which is too close to rank. That compares the best order of each sort on the structure and k-points of the search's rougher runs, and so leaves out what each gains by relaxing. An order that alternates from cell to cell is no altermagnet. For each of the 5 distinct ways to double the cell, the one that is most like this order was also run, with no atom moved from this order's own relaxed structure. The lowest of those, which alternates across the (100) planes, lies 2.3 meV per Fe lower. The energy that is given for the best other order counts the lowest of the doubled cells too.", "The splittings leave out spin–orbit coupling, and are between each band and the same band of the other spin at its k-point. A mean splitting is over a mesh of 251 k-points that is skewed to keep off the planes where symmetry allows no splitting. The largest splitting found in the top 1 eV of the filled states is 0.075 eV, between −1.06 and −0.99 eV from the valence top, at the zone-boundary point k = (0.5, 0.5, 0). Bands are paired in order of energy, which understates a splitting where they cross. Here k is in the reciprocal axes of the conventional cell.", "The remaining notes are on the crystal's structure and ground state.", "In its magnetic order, a distortion shifts atoms by up to 0.08 Å, which is averaged out in the structure that is given."]}, "run_times": {"this_property": ["r²SCAN+rVV10 single point with band energies (44 atoms, 40 k-points, bands at 125 k-points, spin-polarised): 6.4 min on 16 vCPUs (AMD EPYC).", "r²SCAN+rVV10 single point, 6 runs (spin-polarised): from 2.1 min (44 atoms, 48 k-points) to 5.6 min (88 atoms, 24 k-points) on 16 vCPUs (AMD EPYC), summing to 24 min.", "Together these used 8.0 vCPU-hours."]}}